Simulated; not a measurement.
{"formula": "MnNi2Ir6", "space_group": "P-1", "property": "Bader charges", "method": {"name": "r²SCAN, with Bader's analysis of the density", "program": "our DFT code", "known_error": "In our tests on over 100 crystals, our DFT code's and VASP's mean charges of an element differed by 0.01 e in the median, and by about 0.3 e at most, in perchlorates, where our DFT code's match a calculation with all the electrons."}, "notes": ["Sites are numbered by element in the order of the structure's list, and are given only where an element's atoms differ by 0.05 e or more.", "A Bader charge is not an oxidation state: in a salt it's usually smaller, and in an alloy it also counts how the atoms share the space.", "Our own script averages the atoms' charges, and gives any maximum of the density on a bond between two like atoms of a non-metal or metalloid to those atoms.", "Electrons between the atoms, as in an electride, count as an atom's unless the density has a maximum there.", "The values leave out spin–orbit coupling.", "The remaining notes are on the crystal's structure and ground state.", "r²SCAN can give a metal moments that are too large, or that the real one lacks, and can choose the wrong order."], "values": {"mean_charges_e": {"Mn": 0.93, "Ni": 0.28, "Ir": -0.25}, "charges_of_unlike_sites_e": {"Ni1": 0.25, "Ni2": 0.32, "Ir1": -0.19, "Ir2": -0.31, "Ir3": -0.32, "Ir4": -0.21, "Ir5": -0.18, "Ir6": -0.28}, "mean_basin_volumes_Å3": {"Mn": 9.2, "Ni": 9.9, "Ir": 15.2}}, "structure": {"cell": {"a": 5.383, "b": 7.02, "c": 7.033, "alpha": 68.62, "beta": 78.87, "gamma": 78.7}, "sites": [["Mn", "2i", 0.0811, 0.1656, 0.0103], ["Ni", "2i", 0.0262, 0.719, 0.6705], ["Ni", "2i", 0.4745, 0.2785, 0.3274], ["Ir", "2i", 0.1382, 0.612, 0.3331], ["Ir", "2i", 0.1948, 0.0598, 0.6588], ["Ir", "2i", 0.2469, 0.5008, 0.0007], ["Ir", "2i", 0.3034, 0.94, 0.3404], ["Ir", "2i", 0.3604, 0.3894, 0.6669], ["Ir", "2i", 0.4154, 0.8374, 0.996]], "relaxed_in": "r²SCAN", "starting_structure": "a calculated one from the Alexandria database"}, "ground_state": {"method": "r²SCAN", "program": "our DFT code", "energy_above_hull_meV_per_atom": 43, "magnetic_order": "antiferromagnetic"}, "run_times": {"this_property": ["Our DFT code, r²SCAN single point with Bader charges (18 atoms, 392 k-points, spin-polarised): 11 min on 16 vCPUs (Intel Xeon)."]}}